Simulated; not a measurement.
{"formula": "ZrTiNb3", "space_group": "Cmcm", "property": "electric field gradients and quadrupole couplings", "method": {"name": "r²SCAN", "program": "dft", "known_error": "In our tests on 74 crystals, none a known magnet or with a U, 83 quadrupole couplings lay typically 10% from the measured ones, but small ones can be far off, and in four salts with nearly degenerate d orbitals Fe's Mössbauer splittings were mostly 1.6 to 3 times too large."}, "notes": ["The gradients are for atoms at rest. Vzz is the tensor's principal value of largest size. A coupling is the size of eQVzz/h, for the isotope's tabulated quadrupole moment Q (Stone, IAEA, INDC(NDS)-0833, 2021). A site's number counts its element's sites in the structure's order.", "The gradients are those of the magnetic state, whose order, uneven filling of the orbitals or slight distortion can give a site a gradient or an asymmetry that the structure's symmetry forbids. Where it makes a site's atoms differ, the largest is given. An NQR line leaves out the hyperfine field of that order, which would split it."], "caution": "Some of these results are doubtful; see the notes after them.", "structure": {"cell": {"a": 4.738, "b": 16.482, "c": 4.788}, "sites": [["Zr", "4c", 0, 0.0538, 0.25], ["Ti", "4c", 0, 0.2505, 0.25], ["Nb", "4c", 0, 0.4438, 0.25], ["Nb", "4c", 0, 0.6536, 0.25], ["Nb", "4c", 0, 0.8455, 0.25]], "relaxed_in": "r²SCAN", "starting_structure": "a calculated one from the Alexandria database"}, "values": {"sites": {"Zr": {"Vzz_1e21_V_per_m2": 1.79, "asymmetry": 0.21, "isotope": "91Zr", "quadrupole_coupling_size_MHz": 7.63, "highest_NQR_line_MHz": 2.27}, "Ti": {"Vzz_1e21_V_per_m2": -0.2, "asymmetry": 0.55, "isotope": "49Ti", "quadrupole_coupling_size_MHz": 1.22, "highest_NQR_line_MHz": 0.253}, "Nb1": {"Vzz_1e21_V_per_m2": 3.11, "asymmetry": 0.35, "Vzz_axis": "along a", "isotope": "93Nb", "quadrupole_coupling_size_MHz": 24.0, "highest_NQR_line_MHz": 3.96}, "Nb2": {"Vzz_1e21_V_per_m2": -3.89, "asymmetry": 0.06, "Vzz_axis": "along c", "isotope": "93Nb", "quadrupole_coupling_size_MHz": 30.1, "highest_NQR_line_MHz": 5.01}, "Nb3": {"Vzz_1e21_V_per_m2": 2.65, "asymmetry": 0.91, "Vzz_axis": "along b (towards a neighbouring Nb)", "isotope": "93Nb", "quadrupole_coupling_size_MHz": 20.5, "highest_NQR_line_MHz": 3.18}}}, "ground_state": {"method": "r²SCAN", "program": "dft", "energy_above_hull_meV_per_atom": 109, "magnetic_order": "antiferromagnetic"}, "notes_on_the_results": {"notes": ["By Löwdin's projections, Nb1's d orbitals hold 4.40 electrons, and dxy + dx²−y² − (dxz + dyz)/2 − dz² is −0.04, with z along the axis of Vzz; Nb2's d orbitals hold 4.46 electrons, and dxy + dx²−y² − (dxz + dyz)/2 − dz² is +0.02, with z along the axis of Vzz; Nb3's d orbitals hold 4.45 electrons, and dxy + dx²−y² − (dxz + dyz)/2 − dz² is +0.01, with z along the axis of Vzz. These counts move charge from anions to cations, so they compare only between sites with like neighbours, and to about 0.03 electron. A positive imbalance makes Vzz more positive, but uneven p orbitals, which aren't counted, often outweigh it.", "At Zr and Ti, a coarser mesh of k-points may change the gradient by up to a quarter, or by 0.04 × 10²¹ V/m² where it is small.", "Where the asymmetry is near 1, Vzz's sign and axis say little.", "The remaining notes are on the crystal's structure and ground state.", "DFT often gives a metal weak moments that the real one lacks, so this one's may not be real."]}, "run_times": {"this_property": ["r²SCAN single point with electric field gradients, 2 runs (10 atoms, spin-polarised): 4.2 min (1,080 k-points) and 10 min (2,240 k-points) on 16 vCPUs (Intel Xeon).", "r²SCAN single point (10 atoms, 540 k-points, spin-polarised): 2.2 min on 16 vCPUs (Intel Xeon).", "Together these used 4.4 vCPU-hours."]}}